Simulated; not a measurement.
{"formula": "Fr3V2Br9", "space_group": "P6_3/mmc", "property": "relaxed structure and formation energy", "method": {"name": "r²SCAN+U+rVV10 (U = 1 eV on V)", "program": "dft", "known_error": "On oxides and halides with a U in our tests, it missed measured formation enthalpies by 0.03 eV per atom and volumes by 2% on average."}, "notes": ["DFT took every step of the relaxation. No distortion of lower symmetry was looked for, except any that an order of spins or orbitals brings, so the crystal may be unstable against one.", "The values with spin–orbit coupling rest on a further run, with no atom moved and the spins started along c. All the others leave it out.", "The hull is built from a list of measured and predicted phases of these elements, in the same method. Most of those were relaxed by a learned potential and then loosely by DFT, which in a few left the potential's cell as it was.", "The energies of the metals with a U, and of O₂, F₂ and Cl₂, each have a shift that is fitted to measured formation enthalpies.", "A label such as Fr1 counts that element's sites, in the structure's order.", "The formation energy is relative to bcc Fr (a calculated form, as the solid has never been made), V's fitted energy and solid Br₂.", "Our list of phases has no other structure of this formula, so none was compared.", "Nearly all the compounds of Fr from which the hull is built are copies of like elements' compounds, so a missing competing phase is likelier than usual.", "Francium has no stable isotope, so this crystal is radioactive.", "In our tests on five chlorides and bromides, the gap in r²SCAN with a U was up to 1.5 eV too narrow.", "r²SCAN+U+rVV10 can choose the wrong magnetic order, or give one to a crystal that really has none."], "caution": "Some of these results are doubtful; see the notes after them.", "values": {"formation_energy_eV_per_atom": -1.529, "energy_above_hull_meV_per_atom": 0, "band_gap_eV": 1.07, "gap_is_direct": false, "least_direct_gap_eV": 1.22, "density_g_per_cm3": 5.25, "volume_Å3_per_atom": 33.67, "magnetic_order": "ferromagnetic", "kind_of_order_is_decided_in_this_method": false, "net_moment_μB_per_formula_unit": 4.0, "formation_energy_with_spin_orbit_eV_per_atom": -1.527, "band_gap_with_spin_orbit_eV": 1.05, "dimensions_of_bonding": 3, "is_polar": false, "nearest_neighbours_Å": {"V–Br": 2.47, "Fr–Br": 3.79}, "neighbours": {"Fr1": "12 Br (6 at 3.79 and 6 at 3.82 Å) [FrBr₁₂ anticuboctahedron]", "Fr2": "12 Br (3 at 3.80, 6 at 3.82 and 3 at 3.97 Å) [FrBr₁₂ cuboctahedron]", "V": "6 Br (3 at 2.47 and 3 at 2.67 Å) [VBr₆ octahedron, angles 82 to 95°]", "Br1": "2 V at 2.67 Å (81° apart) and 4 Fr (2 at 3.82 and 2 at 3.97 Å)", "Br2": "1 V at 2.47 Å and 4 Fr (1 at 3.79, 1 at 3.80 and 2 at 3.82 Å)"}, "shortest_distances_of_other_pairs_Å": {"V–V": 3.47}, "lowest_mixture_of_other_formulas": [{"formula": "Fr2VBr6", "space_group": "I4/mmm", "share_of_atoms": 0.643, "formation_energy_eV_per_atom": -1.421, "structure_is_by_analogy": true}, {"formula": "FrVBr3", "space_group": "P6_3/mmc", "share_of_atoms": 0.357, "formation_energy_eV_per_atom": -1.596, "structure_is_by_analogy": true}], "energy_above_that_mixture_meV_per_atom": -46}, "structure": {"cell": {"a": 7.624, "c": 18.725}, "sites": [["Fr", "2b", 0, 0, 0.25], ["Fr", "4f", "1/3", "2/3", 0.0802], ["V", "4f", "1/3", "2/3", 0.6573], ["Br", "6h", 0.5133, 0.0266, 0.25], ["Br", "12k", 0.1736, 0.3472, 0.5888]], "relaxed_in": "r²SCAN+U+rVV10 (U = 1 eV on V)", "before_relaxation": {"source": "a guess, made by putting other elements into another crystal's structure, with its cell estimated from like compounds, by learned potentials and a fit to DFT's volumes", "space_group": "P6_3/mmc", "cell": {"a": 7.799, "c": 19.61}, "sites": [["Fr", "2b", 0, 0, 0.25], ["Fr", "4f", "1/3", "2/3", 0.0766], ["V", "4f", "1/3", "2/3", 0.6605], ["Br", "6h", 0.5169, 0.0338, 0.25], ["Br", "12k", 0.1772, 0.3544, 0.5914]]}}, "notes_on_the_results": {"notes": ["Another state ties with parallel spins, which are shown by convention.", "The lowest orders that were compared lie within 1 meV per magnetic atom of each other, so in this method the crystal would order only below about 10 K, if at all, unless other pairs of spins couple more strongly.", "Through its 6 Br, V shares a face with 1 V. That count leaves out Fr.", "The relaxed crystal is itself among the listed phases, one built by analogy with a form of Cs₃Cr₂Br₉.", "The magnetic order is undecided, since the lowest states are too close to rank with confidence.", "The gap depends on the order: in r²SCAN+U+rVV10 and on the same k-points, another state, with opposed spins and no net moment, has a gap that is 0.15 eV wider.", "Occupations of the d shells' natural orbitals, out of 1 for each spin, with U = 1 eV on V: V, majority 0.99 × 2, 0.31 × 2, 0.16 and minority 0.23 × 2, 0.10, 0.07 × 2.", "The electrons with a U may settle in several states, and this is the lowest that a search found in this cell.", "The band gap is indirect, from M to Γ. Both edges of the gap belong to the majority spin. The least direct gap within one spin lies at Γ."]}, "run_times": {"relaxation_and_ground_state": ["r²SCAN+U+rVV10 single point, 17 runs: from 23 s (28 atoms, 18 k-points, spin-polarised, light settings) to 1.9 min (56 atoms, 16 k-points, spin-polarised, light settings) on 16 vCPUs, summing to 15 min.", "r²SCAN+U+rVV10 single point, 3 runs (28 atoms, light settings): from 31 s (9 k-points, spin-polarised) to 79 s (18 k-points) on 4 vCPUs (AMD EPYC), summing to 2.5 min.", "r²SCAN+U+rVV10 single point (56 atoms, 36 k-points, spin-polarised): 95 s on 32 vCPUs (AMD EPYC).", "r²SCAN+U+rVV10 search for the lowest filling of the orbitals (28 atoms, 4 k-points, spin-polarised, light settings): 1.8 min on 16 vCPUs (AMD EPYC).", "r²SCAN+U+rVV10 search for the lowest filling of the orbitals (28 atoms, 4 k-points, spin-polarised, light settings): 29 s on 4 vCPUs (AMD EPYC).", "r²SCAN+U+rVV10 relaxation (28 atoms, 18 k-points, spin-polarised, 9 steps): 4.2 min on 16 vCPUs (AMD EPYC).", "r²SCAN+U+rVV10 single point with band energies, 3 runs (28 atoms, spin-polarised): from 37 s (18 k-points, bands at 10 k-points) to 60 s (72 k-points, bands at 26 k-points) on 16 vCPUs (AMD EPYC), summing to 2.5 min.", "r²SCAN+U+rVV10+SOC single point with band energies (28 atoms, 18 k-points, bands at 10 k-points): 5.2 min on 16 vCPUs (AMD EPYC).", "Together these used 8.8 vCPU-hours."]}}